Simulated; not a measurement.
{"what": "Modifying a surface, as before an etch: added S, on bare Cu(111)", "coverage": "12 S atoms in the cell, which is 18.2 per nm², or 1 for each (1×1) cell of the unreconstructed face", "series": "The coverage changes, through 1, 3, 4, 6, 9 and 12 in the cell.", "method": "Plane-wave PAW DFT in our DFT code, with a smooth cutoff centred on 570 eV, a shifted 4×4 mesh, a dipole correction, and Gaussian smearing of 0.2 eV, extrapolated to zero. Slabs and gases were relaxed in r²SCAN+rVV10. RPBE and rev-vdW-DF2 are single points on the r²SCAN+rVV10 structures and lattice, and of those only rev-vdW-DF2 has dispersion. The cell keeps the untreated lattice, so a modified layer can be strained. Energies have no zero-point, thermal or spin–orbit terms, and none is a barrier. Each slab's energy had a search for lower electronic states, spin-polarised ones included. Each gas is the lowest of a few shapes, in each functional's own lowest spin, which needn't be the measured ground state.", "starting_surface": "Cu₆₀, over 65.9 Å². The slab was cut from the bulk crystal, with 5 atomic layers. The lowest 2 are held at the bulk's places.", "search": "Basin hopping with short anneals, on the learned potentials PET-MAD-XS and PET-MAD-S (1.6), which have no spin, tried 21,046 structures, with the added atoms on the surface, in its bonds and beneath it. From the lowest, 400 more were tried on another learned potential. The lowest structures on like materials, at a lower coverage (repeated at other sites) and with other added elements were also tried here, first on a learned potential. The surface's own atoms could move, but none was added or lost. A structure didn't count if a molecule had come off, if two like added atoms had bonded, if one lay among the held atoms, or if it stood over 6 Å above the starting top. DFT calculated 21 of them and relaxed 9, with PET-MAD-S choosing the optimiser's steps. DFT ranked them without spin, apart from the few that had a search for lower states, and then tried 18 of the others again with spin. The lowest in this cell needn't be the real surface's form, nor one that it can reach.", "known_errors": "This kind's check against measurements passed for structures, and missed for energies and levels. In r²SCAN+rVV10, 25 bond lengths of adatoms on metals, Si and Ge were off by a mean 1.3% (0.03 Å), and the commonest site was right in all 30 layers, though for I on Ni(100) the lowest structure was a rebuilt one, and not the measured overlayer. It overbound H, O, Cl and I on metals by a mean 12% of the bond to the free atom (0.41 eV in 14 cases, against a mark of 8%), and by 28% in the four with a halogen. On those 14, rev-vdW-DF2 erred by 12% and RPBE by 5%. They take the lowest calculated coverage, which can be below the measured one. In r²SCAN+rVV10, eight changes of a work function, ionisation energy or electron affinity were off by a mean 38% (0.51 eV, against a mark of 25%), and 11 of 12 measured signs were right. The largest error was 87% (2.6 eV), for O on diamond, where the search found a rebuilt layer that the real surface needn't have. Against nine measured enthalpies of reactions among main-group gases, the bare electronic energies were off by a mean 2% (0.16 eV) in r²SCAN+rVV10, 8% in RPBE, 5% in rev-vdW-DF2 and 2% in HSE06. Against four of tungsten's fluorides, which also lack spin–orbit coupling, r²SCAN+rVV10 overbound by a mean 7% (0.9 eV). Removal energies haven't been checked against measurements, and aren't etch rates. They can jump by several eV between coverages, with how well the hole heals. Of about 1,600 whose remaining atoms another calculation also reached, a fifth were over 10% lower with the rest in its lowest known form. RPBE's removal energies can be far below the others'. In one test each on Si, TiN and HfO₂, relaxing the slabs in RPBE at its own volume raised them by 1, 5 and 19% (up to 0.65 eV), which closed under a fifth of that difference. A second search, twice as hard and from another seed, ended over 0.05 eV a cell above or below the first in 3 of 78 plain overlayers, and in 33 of 76 rebuilt layers. Those 33 differed by a median 3% of the mean reaction energy (0.04 eV), and four by over 10%. On the same structures and one k-point, VASP differed from our DFT code by a mean 0.7% in both 173 reaction energies (0.01 eV) and 100 removal energies (0.03 eV). Lower structures can still have been missed. A rebuilt layer's shift of levels depends on the structure that its search ended in, which all the methods share. In 76 such layers a second search moved it by a mean 22% (0.24 eV) in r²SCAN+rVV10, and by up to 2 eV, with a change of sign. It moved 78 plain overlayers' shifts by a mean 4%, and seven of those by 0.05 to 0.5 eV.", "lowest_structure_in_r²SCAN+rVV10": "Back bonds broken in the cell: 61. Added atoms that lie beneath a neighbour: 7. Atoms other than H, N, O, S and halogens that lie over 1.2 Å from the starting places that they best match: 10 Cu (up to 5.7 Å; 8 lifted by over 1.5 Å, and at most 5.6). With so many moved, another matching of the atoms could give far fewer broken and new bonds. New bonds among the surface's own atoms: 5 Cu–Cu.", "reaction_energies_eV (negative is downhill)": [{"reaction": "1/2 S₂(g) → S(surface)", "mean_from_the_starting_surface": {"r²SCAN+rVV10": -1.51, "RPBE": -0.94, "rev-vdW-DF2": -1.37}, "methods_on_its_sign": "they agree", "mean_from_9_to_12_in_the_cell": {"r²SCAN+rVV10": -1.11, "RPBE": -0.71, "rev-vdW-DF2": -1.0}}, {"reaction": "S(g) → S(surface)", "mean_from_the_starting_surface": {"r²SCAN+rVV10": -3.93, "RPBE": -3.28, "rev-vdW-DF2": -3.83}, "methods_on_its_sign": "they agree"}, {"reaction": "H₂S(g) → S(surface) + H₂(g)", "mean_from_the_starting_surface": {"r²SCAN+rVV10": -0.69, "RPBE": -0.17, "rev-vdW-DF2": -0.6}, "methods_on_its_sign": "they agree"}], "taking_off_an_atom": {"about": "The energy to take one atom of the surface into the gas, alone or with ligands from within 5 Å. PET-MAD-S ranked up to 12 unlike atoms that have enough within that reach, mostly with only their own and the nearest others, and DFT relaxed what the easiest of those left behind. That had no further search, so each value is an upper bound on its reaction's energy in this cell. A lone atom was taken from a modified site. Bonds and moves are net changes, since a like atom can drop into the hole. Only these products were tried.", "from_this_surface": [{"leaves_as": "Cu(g)", "its_unpaired_electrons_in_r²SCAN+rVV10": 1, "energy_eV": {"r²SCAN+rVV10": 4.58, "RPBE": 3.5, "rev-vdW-DF2": 3.98}, "methods_on_the_sign": "they agree", "bonds_cut": {"Cu–Cu": 4, "Cu–S": 3}, "net_bonds_gained_by_the_rest": {"Cu–S": 1, "Cu–Cu": -2}, "atoms_tried": 8, "largest_move_of_the_rest_Å": 1.87}], "from_the_starting_surface": [{"leaves_as": "Cu(g)", "its_unpaired_electrons_in_r²SCAN+rVV10": 1, "energy_eV": {"r²SCAN+rVV10": 5.08, "RPBE": 3.77, "rev-vdW-DF2": 4.41}, "methods_on_the_sign": "they agree", "bonds_cut": {"Cu–Cu": 9}, "atoms_tried": 1, "largest_move_of_the_rest_Å": 0.04}]}, "the_modified_layer": {"about": "All in r²SCAN+rVV10, as means over each group. For the surface's own atoms, two numbers are the values before and after the modification. Bonds are judged by distance. A back bond joins two of the starting surface's atoms, other than H and terminal groups, and counts as broken once it's 25% longer or another atom has gone into it. ICOHP (more negative for a stronger covalent bond, and not a bond energy) and the bond order ICOBI come from our DFT code's own, still provisional projection, and compare only between bonds of the same elements. Bader's charges are left out where their basins are in doubt. Löwdin's depend on the projection, and show only trends.", "added_atoms": [{"atoms": "3 S, bonded to 5 Cu, with at least one of those over 0.6 Å above it", "height_over_those_Å": 0.22, "Bader_charge_e": -0.75, "Löwdin_charge_e": -0.74, "S–Cu": {"length_Å": 2.319, "range_Å": [2.16, 2.6], "ICOHP_eV": -1.77, "ICOBI": 0.25}}, {"atoms": "2 S, bonded to 4 Cu, with at least one of those over 0.6 Å above it", "height_over_those_Å": -0.09, "Bader_charge_e": -0.73, "Löwdin_charge_e": -0.72, "S–Cu": {"length_Å": 2.225, "range_Å": [2.17, 2.3], "ICOHP_eV": -2.27, "ICOBI": 0.33}}, {"atoms": "2 S, bonded to 6 Cu, with at least one of those over 0.6 Å above it", "height_over_those_Å": 0.22, "Bader_charge_e": -0.79, "Löwdin_charge_e": -0.75, "S–Cu": {"length_Å": 2.337, "range_Å": [2.18, 2.56], "ICOHP_eV": -1.64, "ICOBI": 0.22}}, {"atoms": "2 S, bonded to 4 Cu", "height_over_those_Å": 1.22, "Bader_charge_e": -0.68, "Löwdin_charge_e": -0.66, "S–Cu": {"length_Å": 2.24, "range_Å": [2.19, 2.3], "ICOHP_eV": -2.25, "ICOBI": 0.35}}, {"atoms": "1 S, bonded to 7 Cu", "height_over_those_Å": 0.68, "Bader_charge_e": -0.74, "Löwdin_charge_e": -0.73, "S–Cu": {"length_Å": 2.417, "range_Å": [2.27, 2.7], "ICOHP_eV": -1.19, "ICOBI": 0.15}}, {"atoms": "1 S, bonded to 5 Cu", "height_over_those_Å": 0.9, "Bader_charge_e": -0.71, "Löwdin_charge_e": -0.7, "S–Cu": {"length_Å": 2.301, "range_Å": [2.25, 2.39], "ICOHP_eV": -1.78, "ICOBI": 0.25}}, {"atoms": "1 S, bonded to 3 Cu", "height_over_those_Å": 1.28, "Bader_charge_e": -0.63, "Löwdin_charge_e": -0.66, "S–Cu": {"length_Å": 2.185, "range_Å": [2.13, 2.27], "ICOHP_eV": -2.67, "ICOBI": 0.43}}], "lowest_and_highest_added_atom_over_the_starting_top_Å": [-2.24, 4.81], "mean_distance_to_the_nearest_like_added_atom_Å": {"S": 3.41}, "the_surface's_atoms": [{"atoms": "10 Cu, bonded to 1 S of the added atoms", "rise_Å": 0.03, "Bader_charge_e": [0.02, 0.13], "change_of_Löwdin_charge_e": 0.11, "back_bonds_an_atom": {"before": 12.0, "kept": 10.1, "broken": 1.9}, "kept_back_bonds": {"to": "Cu", "length_Å": [2.515, 2.537], "ICOHP_eV": [-0.83, -0.79], "ICOBI": [0.102, 0.104]}}, {"atoms": "4 Cu, bonded to 2 S of the added atoms", "rise_Å": 0.01, "Bader_charge_e": [0.02, 0.22], "change_of_Löwdin_charge_e": 0.22, "back_bonds_an_atom": {"before": 12.0, "kept": 8.5, "broken": 3.5}, "kept_back_bonds": {"to": "Cu", "length_Å": [2.515, 2.532], "ICOHP_eV": [-0.84, -0.77], "ICOBI": [0.103, 0.101]}}, {"atoms": "1 lifted Cu, bonded to 2 S of the added atoms", "rise_Å": 3.1, "Bader_charge_e": [-0.03, 0.39], "change_of_Löwdin_charge_e": 0.36, "back_bonds_an_atom": {"before": 9.0, "kept": 3.0, "broken": 6.0, "new": {"Cu": 1.0}}, "kept_back_bonds": {"to": "Cu", "length_Å": [2.512, 2.573], "ICOHP_eV": [-0.86, -0.61], "ICOBI": [0.123, 0.088]}}, {"atoms": "3 Cu, bonded to 3 S of the added atoms", "rise_Å": 0.42, "Bader_charge_e": [-0.03, 0.51], "change_of_Löwdin_charge_e": 0.48, "back_bonds_an_atom": {"before": 9.0, "kept": 3.0, "broken": 6.0}, "kept_back_bonds": {"to": "Cu", "length_Å": [2.508, 2.752], "ICOHP_eV": [-0.8, -0.5], "ICOBI": [0.112, 0.077]}}, {"atoms": "7 lifted Cu, bonded to 3 S of the added atoms", "rise_Å": 3.7, "Bader_charge_e": [-0.02, 0.51], "change_of_Löwdin_charge_e": 0.5, "back_bonds_an_atom": {"before": 9.4, "kept": 1.7, "broken": 7.7, "new": {"Cu": 1.3}}, "kept_back_bonds": {"to": "Cu", "length_Å": [2.516, 2.765], "ICOHP_eV": [-0.9, -0.44], "ICOBI": [0.131, 0.071]}}, {"atoms": "2 Cu, bonded to 4 S of the added atoms", "rise_Å": 0.62, "Bader_charge_e": [-0.03, 0.52], "change_of_Löwdin_charge_e": 0.49, "back_bonds_an_atom": {"before": 9.0, "kept": 3.5, "broken": 5.5}, "kept_back_bonds": {"to": "Cu", "length_Å": [2.511, 2.732], "ICOHP_eV": [-0.84, -0.48], "ICOBI": [0.12, 0.072]}}], "broken_back_bonds_in_the_cell": 61}, "levels_eV": {"work_function_before_and_after": {"r²SCAN+rVV10": [4.95, 5.69], "RPBE": [4.66, 5.39], "rev-vdW-DF2": [5.06, 5.69]}, "its_change": {"r²SCAN+rVV10": 0.74, "RPBE": 0.73, "rev-vdW-DF2": 0.63}}, "other_structures": {"others_that_r²SCAN+rVV10_relaxed_to_within_0.01_to_0.2_eV_a_cell": 5, "some_with_other_sites_or_bonds (which needn't be the next lowest)": [{"r²SCAN+rVV10_energy_above_this_one_eV_a_cell": 0.17, "added_atoms": "3 S bonded to 4 Cu; 3 S bonded to 5 Cu, with at least one of those over 0.6 Å above it; 3 S bonded to 6 Cu; 3 S bonded to 6 Cu, with at least one of those over 0.6 Å above it. Broken bonds of the surface's own: 62. New ones: 8."}, {"r²SCAN+rVV10_energy_above_this_one_eV_a_cell": 1.51, "added_atoms": "4 S bonded to 6 Cu, with at least one of those over 0.6 Å above it; 2 S bonded to 4 Cu; 2 S bonded to 5 Cu, with at least one of those over 0.6 Å above it; 2 S bonded to 8 Cu; 1 S bonded to 4 Cu, with at least one of those over 0.6 Å above it; 1 S bonded to 5 Cu. Broken bonds of the surface's own: 64. New ones: 9."}]}, "structure": {"about": "Relaxed in r²SCAN+rVV10, in Cartesian Å, and without its 24 deepest atoms.", "cell": [[8.721, 0.0, 0.0], [-4.36, 7.553, 0.0], [0.0, 0.0, 28.0]], "added": ["S -1.16 2.16 15.00", "S -2.87 5.41 15.00", "S 2.17 3.59 14.80", "S 5.28 1.83 12.53", "S 2.04 0.81 12.39", "S 3.17 6.51 12.34", "S -0.06 4.63 11.85", "S 2.90 3.58 10.19", "S -2.87 5.22 10.06", "S -0.63 1.33 9.96", "S 0.34 7.46 9.92", "S 0.44 3.88 7.95"], "others": ["Cu 3.87 4.87 14.19", "Cu 5.86 3.32 14.05", "Cu 0.12 3.37 13.77", "Cu 3.37 2.34 13.45", "Cu -3.56 6.83 13.37", "Cu 7.19 0.85 13.36", "Cu -1.50 5.36 13.29", "Cu 1.77 4.97 13.06", "Cu -1.45 6.71 11.13", "Cu 4.99 3.39 11.05", "Cu 1.49 1.85 10.50", "Cu 1.67 5.61 10.49", "Cu 4.08 6.66 10.28", "Cu 2.94 5.03 8.30", "Cu 2.96 0.00 8.25", "Cu 2.92 2.49 8.22", "Cu 5.08 3.73 8.21", "Cu -1.50 5.04 8.21", "Cu 2.92 7.52 8.19", "Cu 7.24 2.50 8.17", "Cu 0.79 1.21 8.17", "Cu 5.11 1.27 8.16", "Cu 0.76 6.22 8.12", "Cu -3.61 6.29 8.10", "Cu 2.21 1.23 6.15", "Cu 4.35 2.52 6.14", "Cu 2.19 3.77 6.13", "Cu 2.22 6.30 6.12", "Cu 4.34 5.03 6.12", "Cu 6.53 1.26 6.11", "Cu -2.18 6.30 6.11", "Cu 6.49 3.77 6.10", "Cu 0.01 0.01 6.10", "Cu 0.01 7.55 6.10", "Cu -0.01 2.49 6.07", "Cu -0.03 5.07 6.04"]}, "run_times": ["r²SCAN+rVV10 relaxation of the starting surface in our DFT code, with other functionals' single points (60 atoms): 831 s on 16 vCPUs (AMD EPYC).", "r²SCAN+rVV10 relaxations of a gas in our DFT code, with other functionals' single points, 5 runs (1 to 3 atoms): 29 to 671 s each on 8 vCPUs (AMD EPYC).", "relaxations with the treatment undone, on the learned potential PET-MAD-S (1.6): 22 s on 32 vCPUs (AMD EPYC 9755).", "r²SCAN+rVV10 relaxations of the surfaces that products leave behind, in our DFT code, with other functionals' single points, 2 runs (59 to 71 atoms): 465 to 2,424 s each on 32 vCPUs (AMD EPYC, Intel Xeon).", "basin hopping on the learned potentials PET-MAD-XS and PET-MAD-S (1.6), 2 runs (72 atoms): 1,278 to 1,629 s each on 16 vCPUs (AMD EPYC, Intel Xeon).", "random changes to structures, with no calculation, 2 runs: 7 to 12 s each on 4 vCPUs (AMD EPYC).", "relaxations with a learned potential, and not DFT, 6 runs (72 atoms): 1 to 36 s each on one shared H100.", "r²SCAN+rVV10 relaxations of a coverage's candidates in our DFT code, with other functionals' single points, 3 runs (72 atoms): 1,448 to 6,142 s each on 32 vCPUs (AMD EPYC 9755, Intel Xeon, Intel Xeon 6975P-C)."]}